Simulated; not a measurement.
{"formula": "Cs2EuCl4", "space_group": "I4/mmm", "property": "Mössbauer parameters", "of": {"nucleus": "151Eu"}, "method": {"name": "r²SCAN+rVV10", "program": "dft", "known_error": "In our tests its isomer shifts missed 26 measured ones by 1.3 mm/s on average, of a range of 14."}, "notes": ["The parameters are for atoms at rest. Velocities are for the γ ray of 21.54 keV. The coupling is eQVzz, for the ground level's tabulated quadrupole moment Q of +903 mb (Stone, IAEA, INDC(NDS)-0833, 2021).", "The isomer shift is against EuF₃, from the density at the nucleus by a straight line that is fitted to the measured shifts of 26 sites. It spreads the shifts of Eu(II) about half as widely again as they are measured. For Eu(III) it has held only in oxides and a fluoride. Beside Cl and Br, r²SCAN left that ion partly divalent, and its shift 4 mm/s too low. We haven't compared this nucleus's calculated couplings with measured ones.", "Spin–orbit coupling is left out, which can move the gradients at and beside Eu. In our tests it moved some heavy elements' by next to nothing, and Bi's in Bi₂Se₃ by over half.", "The gradients are those of the magnetic state, whose order, uneven filling of the orbitals or slight distortion can give a site a gradient or an asymmetry that the structure's symmetry forbids.", "The remaining notes are on the crystal's structure and ground state.", "r²SCAN can make the volume of a compound of divalent Eu 5% too small.", "r²SCAN puts europium's filled 4f states too high, so the real gap may be much wider than r²SCAN's.", "r²SCAN+rVV10 can choose the wrong magnetic order, or give one to a crystal that really has none."], "caution": "The crystal's structure or ground state is in some doubt; see the notes after the results.", "structure": {"cell": {"a": 5.536, "c": 17.249}, "sites": [["Cs", "4e", 0, 0, 0.3588], ["Eu", "2a", 0, 0, 0], ["Cl", "4c", 0, 0.5, 0], ["Cl", "4e", 0, 0, 0.1638]], "relaxed_in": "r²SCAN+rVV10", "starting_structure": "a calculated one, made by putting other elements into a structure from the Materials Project or the Crystallography Open Database and relaxing it with the learned potential PET-OMat"}, "values": {"sites": {"Eu": {"isomer_shift_mm_per_s": -12.9, "quadrupole_coupling_mm_per_s": -2.19, "Vzz_1e21_V_per_m2": -1.75, "asymmetry": 0, "Vzz_axis": "along c (towards a neighbouring Cl)"}}}, "ground_state": {"method": "r²SCAN+rVV10", "program": "dft", "energy_above_hull_meV_per_atom": 25, "magnetic_order": "ferromagnetic", "kind_of_order_is_decided_in_this_method": false}, "notes_on_the_results": {"notes": ["No hyperfine field is given, since in our tests at Eu and Gd its contact part was 3 to 8 times the whole measured field.", "The remaining notes are on the crystal's structure and ground state.", "The magnetic order is undecided, since the lowest states are too close to rank with confidence."]}, "run_times": {"this_property": ["r²SCAN+rVV10 single point with electric field gradients (7 atoms, 200 k-points, spin-polarised): 97 s on 4 vCPUs (Intel Xeon)."]}}